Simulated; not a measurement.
{"formula": "Ti6Fe5Zn", "space_group": "Immm", "property": "plasma frequency and Fermi velocity", "method": {"name": "r²SCAN", "program": "The DFT code and BoltzTraP2 26.3.1", "known_error": "In our tests on 28 metals, its plasma frequencies missed the measured ones by 13% in the median and were mostly too high, most of all in the magnets Fe and FeSn, at 1.7 and 2.6 times the measured."}, "notes": ["BoltzTraP2 interpolated the bands from 1455 irreducible k-points. The sums over the Fermi surface are at 300 K, without spin–orbit coupling. The plasma frequency is Drude's, unscreened. All electrons are taken to have one mean free path λ, which isn't calculated. Correlations that make electrons heavier are left out.", "These are the figures of the magnetic order that is given, and can change much with that order.", "The remaining notes are on the crystal's structure and ground state.", "r²SCAN puts the magnetic metals Cr, Fe and Co too low in energy beside many of their compounds, so one that has been made can seem unstable, most of all where that element is among its competing phases.", "r²SCAN can give a metal moments that are too large, or that the real one lacks, and can choose the wrong order."], "structure": {"cell": {"a": 4.254, "b": 6.056, "c": 12.781}, "sites": [["Ti", "4g", 0, 0.2388, 0], ["Ti", "8l", 0, 0.2546, 0.33], ["Fe", "2b", 0, 0.5, 0.5], ["Fe", "4i", 0, 0, 0.1673], ["Fe", "4j", 0.5, 0, 0.3364], ["Zn", "2c", 0.5, 0.5, 0]], "relaxed_in": "r²SCAN", "starting_structure": "a calculated one from the Alexandria database"}, "values": {"plasma_frequency_eV": 3.77, "rms_fermi_velocity_1e5_m_per_s": 3.46, "resistivity_times_mean_free_path_1e-16_ohm_m2": 13.4, "lowest_plasma_frequency_eV": 3.33, "highest_plasma_frequency_eV": 4.22, "resistivity_times_mean_free_path_along_best_axis_1e-16_ohm_m2": 11.4, "resistivity_times_mean_free_path_along_worst_axis_1e-16_ohm_m2": 16.5, "spin_polarisation_of_current_percent": 52}, "ground_state": {"method": "r²SCAN", "program": "dft", "energy_above_hull_meV_per_atom": 30, "magnetic_order": "ferrimagnetic"}, "notes_on_the_results": {"notes": ["The plasma frequency is 4.22 eV along b, 3.69 along a and 3.33 along c, with a root mean square of 3.77.", "The resistivity times λ is 11.4 × 10⁻¹⁶ Ω m² along b, 13.3 along a and 16.5 along c, with a harmonic mean of 13.4.", "The mean plasma frequency is 3.29 eV for the majority spin and 1.84 eV for the minority spin, which add in squares. In these sums the two spins have 0.27 and 0.35 states per eV and atom, with root-mean-square velocities of 4.61 and 2.24 × 10⁵ m/s. With one relaxation time, the current's spin polarisation is 52%, in favour of the majority spin."]}, "run_times": {"this_property": ["r²SCAN single point with band energies, 10 runs (12 atoms, 540 k-points, spin-polarised): from 29 s (bands at 280 k-points) to 2.6 min (bands at 485 k-points) on 16 vCPUs, summing to 8.5 min.", "BoltzTraP2, band interpolation and Boltzmann transport, 4 runs (12 atoms): from 6 s (15 bands, 93 irreducible k-points) to 24 s (17 bands, 1,455 irreducible k-points) on 4 vCPUs (AMD EPYC), summing to 44 s.", "Together these used 2.3 vCPU-hours."]}}